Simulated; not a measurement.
{"formula": "Li4PN3", "space_group": "Cc", "property": "band gap", "method": {"name": "HSE06, without phonons or spin–orbit coupling, but for the values that name the coupling", "program": "dft", "known_error": "In our tests on 150 semiconductors to which it gave 1 to 4 eV, HSE06 missed the measured gap by 0.3 eV on average, and was up to about 1 eV too narrow in ionic ones."}, "notes": ["Coordinates of k are in the reciprocal axes of the conventional cell."], "structure": {"cell": {"a": 9.819, "b": 5.009, "c": 7.061, "beta": 111.47}, "sites": [["Li", "4a", 0, 0.1501, 0], ["Li", "4a", 0.075, 0.3484, 0.6811], ["Li", "4a", 0.2772, 0.3147, 0.0326], ["Li", "4a", 0.4092, 0.2463, 0.7819], ["P", "4a", 0.244, 0.1572, 0.3741], ["N", "4a", 0.091, 0.0138, 0.3145], ["N", "4a", 0.262, 0.4469, 0.297], ["N", "4a", 0.3884, 0.0113, 0.516]], "relaxed_in": "r²SCAN", "starting_structure": "a calculated one from the Alexandria database"}, "values": {"band_gap_eV": 3.47, "gap_type": "indirect", "valence_top_at": "zone-boundary point k = (0.5, 0.5, 0)", "conduction_bottom_at": "Γ", "least_direct_gap_eV": 4.06, "least_direct_gap_at": "zone-boundary point k = (0.5, 0.5, 0)", "band_gap_with_spin_orbit_eV": 3.47}, "ground_state": {"method": "r²SCAN", "program": "dft", "energy_above_hull_meV_per_atom": 46, "band_gap_eV": 2.62, "magnetic_order": "none"}, "notes_on_the_results": {"notes": ["Spin–orbit coupling doesn't change the gap in r²SCAN on this structure, and so is taken not to change HSE06's."]}, "run_times": {"this_property": ["HSE06 single point with band energies (16 atoms, 60 k-points, bands at 4 k-points): 15 s on 16 vCPUs (AMD EPYC).", "r²SCAN+SOC single point with band energies (16 atoms, 60 k-points, with a search for the band edges over many further k-points): 20 s on 16 vCPUs (AMD EPYC).", "Together these used 9.3 vCPU-minutes.", "Of these, the runs added for a study of the band edges with spin–orbit coupling (methods run: r²SCAN+SOC) used 5.3 vCPU-minutes.", "A calculation may also rest on runs that weren't added for it."]}}